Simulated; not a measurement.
{"material": "AlN with In on 25% of the cation sites, with the dopants filling whole columns along c, stress-free", "wanted": "its permittivity, stiffness and piezoelectric constants", "series": ["AlN with 12 In on cation sites, in a cell of 48 formula units, stress-free: the dopants' arrangement changes", "AlN with 12 X on cation sites, in a cell of 48 formula units, with the dopants filling whole columns along c, stress-free: the element X changes", "AlN with n In on cation sites, in a cell of 48 formula units, with the dopants filling whole columns along c, stress-free: the number n changes"], "method": "Plane-wave PAW DFT in our DFT code, at 0 K, in a neutral periodic cell of 48 formula units, Al36In12N48, with a smooth cutoff centred at 570 eV (510 in HSE06). Structures were searched with the learned potential PET-MAD, and relaxed on the forces of r²SCAN+rVV10. The cell's a and c are relaxed, and it keeps its hexagonal shape. Values in r²SCAN, PBEsol, LDA and HSE06 are each relaxed again in that functional, on its own lattice. Gaps are between the last filled and the first empty level on four k-points that include Γ, after a search for lower electronic states. Optical permittivities and Born charges are by perturbation theory, on k-points that our DFT code refines. The ions' harmonic response, the stiffness and the Berry phases are by finite differences on the k-point (¼, ¼, ¼), and in HSE06 on those four points.", "definitions": "Permittivities are relative and at fixed strain, stiffnesses are at fixed field, and piezoelectric constants are the proper ones. All are those of one domain, with no part from moving walls, hopping defects or a change of phase. Axis 3 is c, from a cation to the anion that it bonds along c, and the tensors are averaged about it. d33f = e33/C33 and e31f = e31 − e33·C13/C33 are a clamped film's, kt² = e33²/(e33² + ε₀·ε33·C33), and the sound speed is the longitudinal one at open circuit. The effective polar frequency is that at which one vibration with all the Born charges' strength would give the ions' part of the permittivity. The shifts are means along axis 3, for a field or a strain along it, and linearity is tested only there. Coordinations are Hoppe's effective ones.", "known_errors": ["Mean errors of r²SCAN+rVV10 against measurements at room temperature, with marks that were set beforehand: undoped wurtzites' stiffness, 5% on 15 values (mark 10%); undoped wurtzites' piezoelectric constants, 17% on 6 values (mark 20%); undoped wurtzites' static permittivity, 8% on 5 values (mark 15%); AlScN's stiffness, 5% on 14 values (mark 10%) and 8% on 6 changes with doping (mark 50%); AlScN's piezoelectric constants e, 10% on 11 values (mark 20%) and 22% on 2 changes with doping (mark 50%); AlScN's piezoelectric constants d, 13% on 7 values (mark 30%); d33 in wurtzite alloys other than AlScN, 57% on 4 values (mark 30%), which misses; their gain in d33, 37% on 6 changes with doping (mark 50%); AlN alloys' coupling, 36% on 7 values (mark 30%) and 65% on 2 changes with doping (mark 50%), which misses; AlN alloys' sound speed, 6% on 5 values (mark 7%) and 20% on 3 changes with doping (mark 50%); AlN alloys' static permittivity, 19% on 8 values (mark 20%); wurtzites' optical permittivity, 12% on 11 values (mark 10%) and 37% on 5 changes with doping (mark 50%), which misses.", "For AlN and its alloys alone, the sizes were off by these amounts: static permittivity −35 to +15% (9 values); constants e −13 to +24% (14 values); constants d −22 to +28% (9 values); coupling −4 to +94% (7 values); stiffness −16 to +14% (19 values); optical permittivity −6 to −3% (3 values).", "Most alloys' measured values are films' or resonators', and laboratories differ by up to about half, so that error may not all be the method's. Strained films, GaN's piezoelectric constants and hosts other than AlN, GaN and ZnO weren't checked against measurements.", "Against denser k-meshes, in three alloys, the semilocal permittivities, stiffnesses and e33 moved by 0.2% at most, and the shears' e by under 2%.", "In 8 polar cells VASP, along our DFT code's patterns of shifts, differed on average by 12.6% in the ions' part of ε33, 1.2% in e33 and 0.3% in C33.", "In 12 nitride alloys, the standard deviation between two or three quasi-random arrangements was 0 to 8% in e33, 1 to 12% in d33f and 0 to 5% in ε33."], "phases": {"wurtzite": {"static_permittivity_33": {"r²SCAN+rVV10": 10.15, "r²SCAN": 10.2, "PBEsol": 10.81, "LDA": 10.46, "HSE06": 9.99}, "static_permittivity_11": {"r²SCAN+rVV10": 8.75, "r²SCAN": 8.79, "PBEsol": 9.33, "LDA": 9.06, "HSE06": 8.61}, "optical_permittivity_33": {"r²SCAN+rVV10": 5.0, "r²SCAN": 4.98, "PBEsol": 5.47, "LDA": 5.33, "HSE06": 4.82}, "optical_permittivity_11": {"r²SCAN+rVV10": 4.8, "r²SCAN": 4.79, "PBEsol": 5.24, "LDA": 5.11, "HSE06": 4.64}, "e33_C_per_m2": {"r²SCAN+rVV10": 1.39, "r²SCAN": 1.34, "PBEsol": 1.39, "LDA": 1.44, "HSE06": 1.36}, "e31_C_per_m2": {"r²SCAN+rVV10": -0.6, "r²SCAN": -0.57, "PBEsol": -0.61, "LDA": -0.63, "HSE06": -0.58}, "e15_C_per_m2": {"r²SCAN+rVV10": -0.36, "r²SCAN": -0.35, "PBEsol": -0.38, "LDA": -0.4, "HSE06": -0.36}, "d33_pm_per_V": {"r²SCAN+rVV10": 5.5, "r²SCAN": 5.3, "PBEsol": 6.0, "LDA": 5.9, "HSE06": 5.4}, "d31_pm_per_V": {"r²SCAN+rVV10": -2.4, "r²SCAN": -2.3, "PBEsol": -2.7, "LDA": -2.7, "HSE06": -2.4}, "d15_pm_per_V": {"r²SCAN+rVV10": -3.8, "r²SCAN": -3.5, "PBEsol": -4.3, "LDA": -4.3, "HSE06": -3.6}, "d33f_pm_per_V": {"r²SCAN+rVV10": 4.03, "r²SCAN": 3.9, "PBEsol": 4.29, "LDA": 4.22, "HSE06": 3.94}, "e31f_C_per_m2": {"r²SCAN+rVV10": -1.02, "r²SCAN": -0.97, "PBEsol": -1.04, "LDA": -1.09, "HSE06": -0.99}, "thickness_coupling_kt2_percent": {"r²SCAN+rVV10": 5.9, "r²SCAN": 5.5, "PBEsol": 5.9, "LDA": 6.2, "HSE06": 5.7}, "C33_GPa": {"r²SCAN+rVV10": 345, "r²SCAN": 343, "PBEsol": 324, "LDA": 342, "HSE06": 346}, "C11_GPa": {"r²SCAN+rVV10": 345, "r²SCAN": 344, "PBEsol": 323, "LDA": 340, "HSE06": 347}, "C12_GPa": {"r²SCAN+rVV10": 136, "r²SCAN": 132, "PBEsol": 129, "LDA": 137, "HSE06": 134}, "C13_GPa": {"r²SCAN+rVV10": 105, "r²SCAN": 102, "PBEsol": 101, "LDA": 108, "HSE06": 105}, "C44_GPa": {"r²SCAN+rVV10": 97, "r²SCAN": 98, "PBEsol": 89, "LDA": 92, "HSE06": 99}, "sound_speed_along_c_km_per_s": {"r²SCAN+rVV10": 8.97, "r²SCAN": 8.95, "PBEsol": 8.73, "LDA": 8.87, "HSE06": 8.98}, "gap_eV": {"r²SCAN+rVV10": 2.81, "r²SCAN": 2.82, "PBEsol": 2.29, "LDA": 2.47, "HSE06": 3.61}, "lattice_constants_A": {"r²SCAN+rVV10": [3.209, 5.153], "r²SCAN": [3.214, 5.162], "PBEsol": [3.214, 5.166], "LDA": [3.188, 5.126], "HSE06": [3.209, 5.15]}, "what_explains_them_in_r²SCAN+rVV10": {"c_over_a": 1.606, "mean_u": 0.3811, "least_and_most_buckling_of_a_column_A": [0.39, 0.74], "volume_per_cation_site_A3": 22.98, "density_g_per_cm3": 4.549, "by_element": {"Al": {"coordination": 4.0, "bond_A": 1.904, "bader_charge_e": 2.49, "born_charge_11_33_e": [2.58, 2.64], "shift_against_N_pm_per_MV_per_cm": 0.21, "shift_against_N_pm_per_percent_of_strain": 0.79}, "In": {"coordination": 4.0, "bond_A": 2.124, "bader_charge_e": 1.56, "born_charge_11_33_e": [2.66, 3.04], "shift_against_N_pm_per_MV_per_cm": 0.32, "shift_against_N_pm_per_percent_of_strain": 1.58}, "N": {"coordination": 3.7, "bond_A": 1.933, "bader_charge_e": -2.26, "born_charge_11_33_e": [-2.6, -2.74]}}, "largest_shear_stress_that_the_held_shape_leaves_GPa": 0.4, "effective_polar_frequency_11_33_per_cm": [609, 559], "ions'_part_of_the_permittivity_33": {"linear": 5.15, "between fields of ±1 MV/cm": 5.15}, "with_the_ions_clamped": {"e33_C_per_m2": -0.54, "C33_GPa": 437}, "ions'_part_of_e33_C_per_m2": {"linear": 1.93, "between strains of ±0.5%": 1.93}}}}, "changes": {"from": "AlN with In on 25% of the cation sites, stress-free", "the wurtzite phase's static permittivity along c": {"r²SCAN+rVV10": 0.0, "r²SCAN": 0.0, "PBEsol": -0.01, "LDA": -0.01, "HSE06": -0.01, "methods_agree_on_the_sign": "too close to tell"}, "the wurtzite phase's e33, in C/m²": {"r²SCAN+rVV10": 0.03, "r²SCAN": 0.04, "PBEsol": 0.02, "LDA": 0.02, "HSE06": 0.02, "methods_agree_on_the_sign": "yes"}, "the wurtzite phase's d33 with its plane clamped, in pm/V": {"r²SCAN+rVV10": 0.11, "r²SCAN": 0.11, "PBEsol": 0.09, "LDA": 0.08, "HSE06": 0.07, "methods_agree_on_the_sign": "yes"}, "the wurtzite phase's thickness coupling kt², in %": {"r²SCAN+rVV10": 0.3, "r²SCAN": 0.3, "PBEsol": 0.3, "LDA": 0.2, "HSE06": 0.2, "methods_agree_on_the_sign": "yes"}, "the wurtzite phase's C33, in GPa": {"r²SCAN+rVV10": -1, "r²SCAN": -1, "PBEsol": -1, "LDA": -1, "HSE06": -1, "methods_agree_on_the_sign": "too close to tell"}}, "r²SCAN+rVV10_structure_of_the_wurtzite_phase": {"cell_A": [[9.628, 0.0, 0.0], [0.0, 11.117, 0.0], [0.0, 0.0, 10.305]], "fractional_positions": {"Al": "0.9942 0.0007 0.9983; 0.1590 0.2498 0.9979; 0.0004 0.1621 0.2479; 0.1586 0.4120 0.2506; 0.9942 0.0007 0.4983; 0.1590 0.2498 0.4979; 0.0004 0.1621 0.7479; 0.1586 0.4120 0.7506; 0.9984 0.5027 0.0008; 0.1560 0.7552 0.0003; 0.0025 0.6722 0.2484; 0.1571 0.9204 0.2498; 0.9984 0.5027 0.5008; 0.1560 0.7552 0.5003; 0.0025 0.6722 0.7484; 0.1571 0.9204 0.7498; 0.5052 0.2416 0.0004; 0.3277 0.1666 0.2500; 0.5052 0.2416 0.5004; 0.3277 0.1666 0.7500; 0.5053 0.7576 0.0024; 0.5035 0.9255 0.2504; 0.5053 0.7576 0.5024; 0.5035 0.9255 0.7504; 0.6736 0.9981 0.9983; 0.8331 0.2436 0.9999; 0.6693 0.1549 0.2482; 0.6736 0.9981 0.4983; 0.8331 0.2436 0.4999; 0.6693 0.1549 0.7482; 0.6729 0.4997 0.0058; 0.8389 0.7535 0.0004; 0.8385 0.9204 0.2476; 0.6729 0.4997 0.5058; 0.8389 0.7535 0.5004; 0.8386 0.9204 0.7476", "In": "0.3311 0.0001 0.9986; 0.5034 0.4011 0.2518; 0.3311 0.0001 0.4986; 0.5034 0.4011 0.7518; 0.3288 0.4974 0.9983; 0.3277 0.6765 0.2491; 0.3288 0.4974 0.4983; 0.3277 0.6765 0.7491; 0.8433 0.4107 0.2519; 0.8433 0.4107 0.7519; 0.6716 0.6776 0.2528; 0.6716 0.6776 0.7528", "N": "0.9995 0.0032 0.1853; 0.1620 0.2483 0.1863; 0.9981 0.1638 0.4361; 0.1440 0.4084 0.4338; 0.9995 0.0033 0.6853; 0.1620 0.2483 0.6863; 0.9981 0.1638 0.9361; 0.1440 0.4084 0.9338; 0.0166 0.5120 0.1837; 0.1485 0.7644 0.1827; 0.9983 0.6656 0.4355; 0.1460 0.9127 0.4334; 0.0166 0.5120 0.6837; 0.1485 0.7644 0.6827; 0.9983 0.6656 0.9355; 0.1460 0.9127 0.9334; 0.3278 0.0004 0.2105; 0.5008 0.2210 0.1832; 0.3308 0.1856 0.4342; 0.5193 0.4059 0.4587; 0.3278 0.0004 0.7105; 0.5008 0.2211 0.6832; 0.3308 0.1856 0.9342; 0.5193 0.4059 0.9587; 0.3193 0.4908 0.2063; 0.4997 0.7727 0.1813; 0.3318 0.6872 0.4577; 0.5182 0.9146 0.4332; 0.3193 0.4908 0.7063; 0.4997 0.7727 0.6813; 0.3318 0.6872 0.9577; 0.5182 0.9146 0.9332; 0.6717 0.9957 0.1858; 0.8330 0.2296 0.1845; 0.6694 0.1618 0.4358; 0.8355 0.4131 0.4608; 0.6717 0.9957 0.6858; 0.8330 0.2296 0.6845; 0.6694 0.1618 0.9358; 0.8355 0.4131 0.9608; 0.6692 0.5020 0.1841; 0.8528 0.7623 0.1836; 0.6697 0.6675 0.4607; 0.8344 0.9165 0.4358; 0.6692 0.5020 0.6841; 0.8528 0.7623 0.6836; 0.6697 0.6675 0.9607; 0.8344 0.9165 0.9358"}}, "run_times": ["one phase's search with PET-MAD, and its r²SCAN+rVV10 relaxations in our DFT code, 2 runs (96 atoms): 167 to 236 s each on 8 vCPUs (AMD EPYC).", "r²SCAN+rVV10 relaxations and responses to fields and strains, for 1 phase, in our DFT code (96 atoms): 49 s on one H200.", "the phases relaxed again in r²SCAN, in our DFT code, with steps from PET-MAD (96 atoms): 52 s on 8 vCPUs (AMD EPYC).", "r²SCAN relaxations and responses to fields and strains, for 1 phase, in our DFT code (96 atoms): 32 s on one H200.", "the phases relaxed again in PBEsol, in our DFT code, with steps from PET-MAD (96 atoms): 45 s on 8 vCPUs (AMD EPYC).", "PBEsol relaxations and responses to fields and strains, for 1 phase, in our DFT code (96 atoms): 32 s on one H200.", "the phases relaxed again in LDA, in our DFT code, with steps from PET-MAD (96 atoms): 48 s on 8 vCPUs (AMD EPYC).", "LDA relaxations and responses to fields and strains, for 1 phase, in our DFT code (96 atoms): 25 s on one H200.", "HSE06 relaxations and responses to fields and strains, for 1 phase, in our DFT code (96 atoms): 125 s on one H200."]}